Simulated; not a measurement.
{"material": "amorphous CaO on InAlAs₂", "family": "amorphous insulators on silicon, germanium and other cubic channels", "design": {"channel": "InAlAs2", "host": "Ca", "guest": null, "share": 0.3, "nitrogen": 0}, "what": "one periodic stack of amorphous CaO and InAlAs₂(001), with two interfaces", "formula": "Al24Ca77In24As40O89", "method": "A stack is periodic, with two abrupt interfaces on InAlAs₂(001), and has no native oxide, interlayer, hydrogen or fixed charge. Both of the channel's faces end in Al and In. The insulator has just enough extra anions to take the electrons of the faces' cut bonds. The channel is an unstrained, ordered cell of eight atoms, and not a random alloy. The insulator was melted and quenched between the faces by the learned potential PET-MAD, with every mass set to 25 u, under restraints that keep the channel whole, its back bonds free of anions, the anions apart and the film unpolarised. Then r²SCAN relaxed it for up to about eight steps at one k-point, with the channel's inner planes held, and lined up the two sides by the potentials at their atoms. The insulator's edges are medians over 6 cells of the glass alone, which PET-MAD quenched and r²SCAN relaxed. They are from PBE0 with 1/ε∞ of exact exchange, in one snapshot of PET-MAD's zero-point and 300 K vibrations. The channel's edges are HSE06's at r²SCAN's lattice, with the valence edge raised as spin–orbit coupling raises r²SCAN's. The code is our DFT code, but for the channel's lattice and spin–orbit shift and the glass's ε∞, which are VASP's.", "check_against_measurements": {"summary": "This method failed its check, against internal photoemission from one group on 12 channels and photoemission from seven groups on silicon. Between channels, a change in the insulator's conduction edge over the channel's valence edge was 0.68 eV off (root mean square), where 0.5 was allowed and predicting no change gives 0.70. A change of insulator was 0.69 eV off for electrons, against 0.64, and 0.87 for holes, against 0.92. Without silica, both were about twice as far off as predicting no change. Against internal photoemission, the conduction edges of insulators other than silica lay 0.5 eV too low on silicon, on average, and 0.5 eV too high on germanium. Barriers for holes were 0.7 eV too high on average, and Al₂O₃'s and HfO₂'s on silicon 0.9 to 2.3 eV too high. Nine of the alloy channels weren't compared, SiGe among them. The channel's gap, which the barrier for electrons subtracts, is unchecked, as are the density, the permittivity and the bonds.", "properties": {}}, "caveats": ["The potential feels no long-range field, and it sets where the ions near the interface end up, and so the interface's dipole. Melting eight pairs again in r²SCAN moved their mean barriers by up to 0.7 eV, and the standard errors leave that out.", "A stack has a gap if r²SCAN gives it over 0.3 eV at its one k-point. The others are averaged in, and the mean is unsound if they are the majority.", "By our own rule, a cell is partly crystallised if its cations' strongest Bragg peak is over half a perfect crystal's. Glassy ones have 0.15 to 0.4 of it, and some lie between.", "The hybrid's gaps of these glasses can miss those of real films by about 2 eV either way. Silica's is 9.9 eV against a measured 8.9 (Afanas'ev and Stesmans, 2000)."], "this_stack": {"electron_barrier_ev": 1.738, "hole_barrier_ev": 1.668, "r2scan_gap_at_one_k_point_ev": 1.704}, "mean_of_all_stacks": {"electron_barrier_ev": 1.301, "hole_barrier_ev": 2.106, "percent_with_a_gap": 100.0}, "partly_crystallised": false, "strongest_bragg_peak_of_the_cations": 0.406, "mean_atom_of_the_channel_faces": {"bonds_to_insulator_anions": 1.938, "bonds_to_insulator_cations": 0.0, "bonds_along_the_face": 0.0, "share_with_under_four_bonds": 0.062}, "largest_force_left_ev_angstrom": 0.324, "quench_ps": 14.1, "structure_from_learned_potential": {"lattice_angstrom": [[11.771, 0.0, 0.0], [0.0, 11.771, 0.0], [0.0, 0.0, 39.42]], "sites_fractional": [["Al", 0.0397, 0.0385, 0.3769], ["In", 0.2539, 0.2525, 0.3708], ["Al", 0.0321, 0.5239, 0.3739], ["In", 0.2485, 0.7394, 0.3681], ["Al", 0.5498, 0.0266, 0.381], ["In", 0.7416, 0.2523, 0.3777], ["Al", 0.5312, 0.5397, 0.3777], ["In", 0.7565, 0.7358, 0.3681], ["As", 0.1194, 0.3798, 0.3355], ["As", 0.4056, 0.1268, 0.3402], ["As", 0.1157, 0.8837, 0.3364], ["As", 0.4014, 0.6303, 0.3358], ["As", 0.6087, 0.3784, 0.3396], ["As", 0.8968, 0.1412, 0.3406], ["As", 0.6242, 0.8826, 0.3382], ["As", 0.9034, 0.624, 0.3335], ["Al", 0.0036, 0.2554, 0.2986], ["In", 0.2592, 0.0065, 0.2998], ["Al", 0.0062, 0.757, 0.2974], ["In", 0.2569, 0.5046, 0.2985], ["Al", 0.5039, 0.2535, 0.2993], ["In", 0.7604, 0.0092, 0.3005], ["Al", 0.5091, 0.7592, 0.2984], ["In", 0.7508, 0.498, 0.3], ["As", 0.1142, 0.125, 0.2613], ["As", 0.3858, 0.375, 0.2613], ["As", 0.1142, 0.625, 0.2613], ["As", 0.3858, 0.875, 0.2613], ["As", 0.6142, 0.125, 0.2613], ["As", 0.8858, 0.375, 0.2613], ["As", 0.6142, 0.625, 0.2613], ["As", 0.8858, 0.875, 0.2613], ["Al", 0.0, 0.0, 0.224], ["In", 0.25, 0.25, 0.224], ["Al", 0.0, 0.5, 0.224], ["In", 0.25, 0.75, 0.224], ["Al", 0.5, 0.0, 0.224], ["In", 0.75, 0.25, 0.224], ["Al", 0.5, 0.5, 0.224], ["In", 0.75, 0.75, 0.224], ["As", 0.1142, 0.375, 0.1866], ["As", 0.3858, 0.125, 0.1866], ["As", 0.1142, 0.875, 0.1866], ["As", 0.3858, 0.625, 0.1866], ["As", 0.6142, 0.375, 0.1866], ["As", 0.8858, 0.125, 0.1866], ["As", 0.6142, 0.875, 0.1866], ["As", 0.8858, 0.625, 0.1866], ["Al", 0.0, 0.25, 0.1493], ["In", 0.25, 0.0, 0.1493], ["Al", 0.0, 0.75, 0.1493], ["In", 0.25, 0.5, 0.1493], ["Al", 0.5, 0.25, 0.1493], ["In", 0.75, 0.0, 0.1493], ["Al", 0.5, 0.75, 0.1493], ["In", 0.75, 0.5, 0.1493], ["As", 0.1142, 0.125, 0.112], ["As", 0.3858, 0.375, 0.112], ["As", 0.1142, 0.625, 0.112], ["As", 0.3858, 0.875, 0.112], ["As", 0.6142, 0.125, 0.112], ["As", 0.8858, 0.375, 0.112], ["As", 0.6142, 0.625, 0.112], ["As", 0.8858, 0.875, 0.112], ["Al", 0.0017, 0.9997, 0.0739], ["In", 0.2467, 0.2551, 0.0731], ["Al", 0.999, 0.4949, 0.0738], ["In", 0.2463, 0.758, 0.0741], ["Al", 0.5005, 0.0012, 0.0749], ["In", 0.7511, 0.2479, 0.0737], ["Al", 0.4963, 0.4992, 0.0757], ["In", 0.7512, 0.7489, 0.0754], ["As", 0.0998, 0.3681, 0.0305], ["As", 0.3898, 0.1289, 0.0376], ["As", 0.1119, 0.8803, 0.0341], ["As", 0.38, 0.6227, 0.0375], ["As", 0.6164, 0.3814, 0.0399], ["As", 0.8815, 0.1129, 0.0337], ["As", 0.6179, 0.8743, 0.0376], ["As", 0.8861, 0.623, 0.0383], ["Al", 0.9924, 0.2012, 0.9884], ["In", 0.2402, 0.0161, 0.9975], ["Al", 0.9918, 0.7473, 0.9983], ["In", 0.1957, 0.555, 0.0069], ["Al", 0.5151, 0.2599, 0.9999], ["In", 0.7845, 0.9564, 0.9952], ["Al", 0.5097, 0.7328, 0.0013], ["In", 0.7314, 0.5224, 0.0023], ["O", 0.1383, 0.4132, 0.4814], ["O", 0.7928, 0.3147, 0.6322], ["Ca", 0.051, 0.0193, 0.4654], ["Ca", 0.9874, 0.3269, 0.6208], ["O", 0.1406, 0.6108, 0.3893], ["Ca", 0.2786, 0.524, 0.4261], ["O", 0.5197, 0.4333, 0.494], ["Ca", 0.3077, 0.6665, 0.5663], ["O", 0.4422, 0.8163, 0.972], ["Ca", 0.6723, 0.0117, 0.6882], ["Ca", 0.3504, 0.5963, 0.7172], ["O", 0.5525, 0.4809, 0.6238], ["O", 0.097, 0.6635, 0.981], ["Ca", 0.9713, 0.7016, 0.5896], ["O", 0.1547, 0.1172, 0.3912], ["Ca", 0.7117, 0.7581, 0.944], ["O", 0.9199, 0.0806, 0.783], ["O", 0.732, 0.4916, 0.5596], ["O", 0.7695, 0.9791, 0.4709], ["O", 0.6736, 0.0944, 0.3945], ["O", 0.263, 0.3307, 0.418], ["Ca", 0.417, 0.2348, 0.6921], ["O", 0.0465, 0.8866, 0.59], ["O", 0.5516, 0.5559, 0.7393], ["Ca", 0.7805, 0.3512, 0.6936], ["O", 0.5962, 0.3124, 0.6967], ["O", 0.3023, 0.6084, 0.4771], ["O", 0.0959, 0.3559, 0.7647], ["Ca", 0.7877, 0.5317, 0.4228], ["Ca", 0.2615, 0.2695, 0.97], ["Ca", 0.3453, 0.4573, 0.6323], ["O", 0.4492, 0.0333, 0.7081], ["O", 0.5145, 0.6648, 0.5621], ["O", 0.2956, 0.7931, 0.7128], ["O", 0.8407, 0.4312, 0.7468], ["Ca", 0.1005, 0.7527, 0.7139], ["Ca", 0.354, 0.4073, 0.8877], ["O", 0.4871, 0.8109, 0.4847], ["O", 0.4017, 0.839, 0.6062], ["O", 0.4007, 0.2099, 0.6342], ["Ca", 0.8913, 0.9038, 0.7407], ["Ca", 0.1302, 0.4715, 0.579], ["O", 0.0066, 0.3005, 0.5639], ["Ca", 0.0128, 0.119, 0.697], ["O", 0.6646, 0.8944, 0.5626], ["O", 0.9249, 0.229, 0.9508], ["Ca", 0.8053, 0.2946, 0.5618], ["O", 0.0309, 0.0246, 0.5216], ["Ca", 0.5554, 0.5071, 0.6814], ["Ca", 0.5302, 0.2353, 0.5129], ["O", 0.7752, 0.7103, 0.6129], ["O", 0.7295, 0.2624, 0.5103], ["O", 0.2402, 0.616, 0.6186], ["O", 0.2729, 0.85, 0.5355], ["Ca", 0.2977, 0.8061, 0.4754], ["Ca", 0.9291, 0.2694, 0.7631], ["O", 0.0367, 0.7361, 0.6604], ["O", 0.8188, 0.1011, 0.5756], ["Ca", 0.5434, 0.9896, 0.469], ["Ca", 0.0889, 0.1705, 0.9143], ["Ca", 0.0825, 0.0539, 0.8117], ["Ca", 0.0841, 0.2585, 0.5132], ["Ca", 0.0335, 0.9225, 0.6473], ["Ca", 0.0257, 0.0879, 0.5755], ["O", 0.8739, 0.7791, 0.5333], ["O", 0.7353, 0.3329, 0.4257], ["Ca", 0.2909, 0.7647, 0.6514], ["O", 0.4848, 0.0473, 0.5276], ["O", 0.8443, 0.1839, 0.7169], ["O", 0.0126, 0.1342, 0.6381], ["O", 0.9695, 0.5207, 0.6142], ["Ca", 0.8464, 0.7242, 0.6695], ["O", 0.3483, 0.0693, 0.9594], ["Ca", 0.7973, 0.1859, 0.4648], ["Ca", 0.7215, 0.8946, 0.6176], ["O", 0.6115, 0.6458, 0.982], ["Ca", 0.1064, 0.5977, 0.4928], ["Ca", 0.3122, 0.1997, 0.4587], ["O", 0.8795, 0.8144, 0.9776], ["O", 0.5874, 0.8654, 0.6598], ["O", 0.1127, 0.6341, 0.5481], ["Ca", 0.6206, 0.9621, 0.8948], ["Ca", 0.4513, 0.0016, 0.641], ["Ca", 0.2878, 0.0457, 0.5232], ["Ca", 0.2994, 0.131, 0.858], ["O", 0.4453, 0.6684, 0.6721], ["O", 0.2605, 0.2613, 0.9141], ["O", 0.1975, 0.1783, 0.6968], ["Ca", 0.4951, 0.8206, 0.7069], ["O", 0.2415, 0.8045, 0.4167], ["Ca", 0.585, 0.2789, 0.6292], ["Ca", 0.548, 0.3641, 0.7517], ["Ca", 0.4844, 0.8507, 0.5427], ["O", 0.7246, 0.6041, 0.4724], ["O", 0.1203, 0.1382, 0.9773], ["Ca", 0.7444, 0.5928, 0.7368], ["Ca", 0.256, 0.2923, 0.7927], ["O", 0.5892, 0.2002, 0.7887], ["Ca", 0.2913, 0.9814, 0.41], ["Ca", 0.3227, 0.4365, 0.5075], ["Ca", 0.7364, 0.102, 0.7643], ["O", 0.9887, 0.2002, 0.4648], ["Ca", 0.0398, 0.775, 0.4167], ["O", 0.4971, 0.1856, 0.4588], ["O", 0.3281, 0.4488, 0.5658], ["Ca", 0.2114, 0.3589, 0.7147], ["Ca", 0.5459, 0.3499, 0.4389], ["Ca", 0.4309, 0.1099, 0.7662], ["O", 0.631, 0.0819, 0.6298], ["O", 0.3672, 0.4294, 0.6884], ["Ca", 0.3533, 0.2502, 0.5748], ["Ca", 0.4205, 0.7407, 0.9199], ["O", 0.8403, 0.942, 0.6619], ["Ca", 0.7684, 0.5119, 0.6196], ["Ca", 0.5356, 0.4734, 0.5669], ["Ca", 0.535, 0.7083, 0.623], ["O", 0.9154, 0.7082, 0.7357], ["O", 0.375, 0.283, 0.7498], ["O", 0.4919, 0.088, 0.8781], ["O", 0.7527, 0.5551, 0.6807], ["O", 0.0574, 0.9437, 0.7134], ["O", 0.2402, 0.9625, 0.6493], ["O", 0.2502, 0.0179, 0.4651], ["Ca", 0.7136, 0.6994, 0.556], ["O", 0.5913, 0.7878, 0.9026], ["Ca", 0.5361, 0.4742, 0.9425], ["O", 0.301, 0.2429, 0.5143], ["Ca", 0.7375, 0.2726, 0.9439], ["O", 0.2659, 0.1019, 0.8003], ["Ca", 0.6174, 0.0826, 0.5704], ["O", 0.7039, 0.9388, 0.739], ["O", 0.2249, 0.107, 0.5782], ["Ca", 0.2386, 0.9243, 0.5911], ["O", 0.3956, 0.5628, 0.9168], ["Ca", 0.5182, 0.6283, 0.4709], ["Ca", 0.2093, 0.1704, 0.6387], ["O", 0.5473, 0.3337, 0.9006], ["O", 0.8362, 0.7619, 0.4154], ["Ca", 0.4538, 0.192, 0.9256], ["O", 0.9633, 0.4735, 0.4091], ["O", 0.1674, 0.3719, 0.6334], ["O", 0.5509, 0.2691, 0.571], ["O", 0.1493, 0.5563, 0.7134], ["Ca", 0.0067, 0.5257, 0.7491], ["Ca", 0.5411, 0.2463, 0.8458], ["O", 0.4765, 0.9676, 0.4134], ["O", 0.6587, 0.6033, 0.3862], ["O", 0.0404, 0.7711, 0.4726], ["O", 0.4308, 0.3417, 0.9737], ["Ca", 0.823, 0.9664, 0.5318], ["Ca", 0.7119, 0.4526, 0.505], ["Ca", 0.7954, 0.9532, 0.4155], ["Ca", 0.0644, 0.3333, 0.4339], ["Ca", 0.2519, 0.988, 0.7062], ["Ca", 0.0672, 0.8328, 0.5312], ["O", 0.5955, 0.1757, 0.9727], ["O", 0.113, 0.0968, 0.8648], ["O", 0.7251, 0.4482, 0.9563], ["O", 0.6885, 0.9524, 0.9502], ["Ca", 0.1013, 0.5552, 0.6542], ["O", 0.4663, 0.5121, 0.4161], ["Ca", 0.5149, 0.9928, 0.9778], ["O", 0.3634, 0.3063, 0.8401], ["Ca", 0.8348, 0.7641, 0.4766], ["Ca", 0.8213, 0.1232, 0.6325], ["O", 0.9835, 0.9664, 0.4111]]}, "structure_after_r2scan": {"lattice_angstrom": [[11.771, 0.0, 0.0], [0.0, 11.771, 0.0], [0.0, 0.0, 39.42]], "sites_fractional": [["Al", 0.027, 0.026, 0.3768], ["In", 0.2327, 0.2474, 0.3744], ["Al", 0.0128, 0.5135, 0.3733], ["In", 0.2307, 0.7271, 0.3679], ["Al", 0.5341, 0.0232, 0.3806], ["In", 0.7286, 0.2468, 0.3791], ["Al", 0.516, 0.5208, 0.3747], ["In", 0.7373, 0.7234, 0.3685], ["As", 0.1107, 0.3749, 0.3352], ["As", 0.3948, 0.1329, 0.3414], ["As", 0.1098, 0.8791, 0.3354], ["As", 0.3917, 0.6292, 0.3352], ["As", 0.6079, 0.3718, 0.3371], ["As", 0.8889, 0.1392, 0.3413], ["As", 0.6152, 0.8788, 0.3381], ["As", 0.8929, 0.6244, 0.3332], ["Al", 0.9983, 0.2502, 0.2988], ["In", 0.2573, 0.0051, 0.3011], ["Al", 0.0015, 0.7531, 0.2974], ["In", 0.2519, 0.4997, 0.2992], ["Al", 0.4993, 0.2495, 0.2991], ["In", 0.7565, 0.0049, 0.3016], ["Al", 0.504, 0.7559, 0.2986], ["In", 0.7482, 0.495, 0.2997], ["As", 0.1142, 0.125, 0.2613], ["As", 0.3858, 0.375, 0.2613], ["As", 0.1142, 0.625, 0.2613], ["As", 0.3858, 0.875, 0.2613], ["As", 0.6142, 0.125, 0.2613], ["As", 0.8858, 0.375, 0.2613], ["As", 0.6142, 0.625, 0.2613], ["As", 0.8858, 0.875, 0.2613], ["Al", 0.0, 0.0, 0.224], ["In", 0.25, 0.25, 0.224], ["Al", 0.0, 0.5, 0.224], ["In", 0.25, 0.75, 0.224], ["Al", 0.5, 0.0, 0.224], ["In", 0.75, 0.25, 0.224], ["Al", 0.5, 0.5, 0.224], ["In", 0.75, 0.75, 0.224], ["As", 0.1142, 0.375, 0.1866], ["As", 0.3858, 0.125, 0.1866], ["As", 0.1142, 0.875, 0.1866], ["As", 0.3858, 0.625, 0.1866], ["As", 0.6142, 0.375, 0.1866], ["As", 0.8858, 0.125, 0.1866], ["As", 0.6142, 0.875, 0.1866], ["As", 0.8858, 0.625, 0.1866], ["Al", 0.0, 0.25, 0.1493], ["In", 0.25, 0.0, 0.1493], ["Al", 0.0, 0.75, 0.1493], ["In", 0.25, 0.5, 0.1493], ["Al", 0.5, 0.25, 0.1493], ["In", 0.75, 0.0, 0.1493], ["Al", 0.5, 0.75, 0.1493], ["In", 0.75, 0.5, 0.1493], ["As", 0.1142, 0.125, 0.112], ["As", 0.3858, 0.375, 0.112], ["As", 0.1142, 0.625, 0.112], ["As", 0.3858, 0.875, 0.112], ["As", 0.6142, 0.125, 0.112], ["As", 0.8858, 0.375, 0.112], ["As", 0.6142, 0.625, 0.112], ["As", 0.8858, 0.875, 0.112], ["Al", 0.0019, 0.9985, 0.0736], ["In", 0.2466, 0.2553, 0.0734], ["Al", 0.9971, 0.4972, 0.0736], ["In", 0.2466, 0.7566, 0.0741], ["Al", 0.5016, 0.0006, 0.0748], ["In", 0.7513, 0.2476, 0.0741], ["Al", 0.4968, 0.4985, 0.0754], ["In", 0.7523, 0.7478, 0.0751], ["As", 0.1007, 0.37, 0.031], ["As", 0.3912, 0.1296, 0.0382], ["As", 0.1121, 0.8777, 0.0338], ["As", 0.3791, 0.6209, 0.0375], ["As", 0.6167, 0.3801, 0.0397], ["As", 0.8789, 0.111, 0.0344], ["As", 0.6179, 0.8737, 0.0376], ["As", 0.8834, 0.6218, 0.0369], ["Al", 0.9988, 0.207, 0.9928], ["In", 0.2432, 0.0152, 0.9984], ["Al", 0.9896, 0.7468, 0.9973], ["In", 0.1974, 0.5566, 0.0047], ["Al", 0.5135, 0.2599, 0.9997], ["In", 0.7822, 0.9558, 0.9944], ["Al", 0.5071, 0.7341, 0.0014], ["In", 0.725, 0.5236, 0.0006], ["O", 0.0873, 0.4024, 0.4897], ["O", 0.7542, 0.2963, 0.6338], ["Ca", 0.0218, 0.0018, 0.4662], ["Ca", 0.9476, 0.3109, 0.6226], ["O", 0.1231, 0.5988, 0.3882], ["Ca", 0.2645, 0.5202, 0.4255], ["O", 0.4896, 0.4136, 0.4966], ["Ca", 0.2719, 0.6506, 0.5665], ["O", 0.4364, 0.818, 0.973], ["Ca", 0.6117, 0.0063, 0.6913], ["Ca", 0.3127, 0.5795, 0.7174], ["O", 0.5148, 0.4712, 0.623], ["O", 0.0941, 0.6625, 0.9794], ["Ca", 0.9502, 0.6868, 0.5947], ["O", 0.1466, 0.0992, 0.3905], ["Ca", 0.7069, 0.7602, 0.9431], ["O", 0.8812, 0.1066, 0.7963], ["O", 0.6982, 0.4713, 0.5607], ["O", 0.7419, 0.9634, 0.4709], ["O", 0.66, 0.0879, 0.394], ["O", 0.2231, 0.3251, 0.4221], ["Ca", 0.3762, 0.2207, 0.6921], ["O", 0.0126, 0.8747, 0.5915], ["O", 0.509, 0.5429, 0.7386], ["Ca", 0.7431, 0.3355, 0.6957], ["O", 0.5581, 0.2948, 0.6967], ["O", 0.2708, 0.5905, 0.4794], ["O", 0.062, 0.354, 0.7658], ["Ca", 0.7614, 0.5245, 0.4246], ["Ca", 0.2602, 0.2697, 0.9711], ["Ca", 0.3085, 0.4347, 0.631], ["O", 0.4135, 0.0202, 0.7072], ["O", 0.4842, 0.6423, 0.5483], ["O", 0.2581, 0.7783, 0.7127], ["O", 0.8007, 0.4265, 0.7482], ["Ca", 0.0655, 0.74, 0.7127], ["Ca", 0.3329, 0.4101, 0.8872], ["O", 0.4495, 0.8061, 0.4859], ["O", 0.3642, 0.8074, 0.6039], ["O", 0.3634, 0.2017, 0.6334], ["Ca", 0.8408, 0.8882, 0.7258], ["Ca", 0.092, 0.4517, 0.5788], ["O", 0.9658, 0.2797, 0.5662], ["Ca", 0.9846, 0.1146, 0.6992], ["O", 0.6277, 0.8752, 0.5656], ["O", 0.9316, 0.2353, 0.955], ["Ca", 0.7642, 0.2737, 0.5638], ["O", 0.9956, 0.0147, 0.5225], ["Ca", 0.5153, 0.4884, 0.6812], ["Ca", 0.5021, 0.2179, 0.5135], ["O", 0.7334, 0.692, 0.6145], ["O", 0.7002, 0.2433, 0.5104], ["O", 0.2043, 0.5949, 0.6183], ["O", 0.2356, 0.8356, 0.5358], ["Ca", 0.2623, 0.7917, 0.4768], ["Ca", 0.8931, 0.2702, 0.7681], ["O", 0.0093, 0.7201, 0.658], ["O", 0.7816, 0.0809, 0.5787], ["Ca", 0.5149, 0.975, 0.4692], ["Ca", 0.0817, 0.1679, 0.9186], ["Ca", 0.0471, 0.0568, 0.8179], ["Ca", 0.0451, 0.2343, 0.5157], ["Ca", 0.999, 0.9113, 0.649], ["Ca", 0.9881, 0.0731, 0.5775], ["O", 0.8393, 0.77, 0.533], ["O", 0.7131, 0.3237, 0.427], ["Ca", 0.2533, 0.7443, 0.6509], ["O", 0.4512, 0.0347, 0.53], ["O", 0.8197, 0.1764, 0.7214], ["O", 0.9763, 0.1172, 0.6399], ["O", 0.9307, 0.5061, 0.6174], ["Ca", 0.8189, 0.6885, 0.6686], ["O", 0.3469, 0.0701, 0.9594], ["Ca", 0.7696, 0.1694, 0.4648], ["Ca", 0.6862, 0.8777, 0.6213], ["O", 0.6089, 0.649, 0.9812], ["Ca", 0.076, 0.5879, 0.4961], ["Ca", 0.281, 0.1813, 0.4586], ["O", 0.8782, 0.8159, 0.9765], ["O", 0.5434, 0.8501, 0.6606], ["O", 0.0779, 0.6239, 0.5511], ["Ca", 0.61, 0.9623, 0.8932], ["Ca", 0.4116, 0.9831, 0.6411], ["Ca", 0.255, 0.0294, 0.5236], ["Ca", 0.2796, 0.1277, 0.8595], ["O", 0.4082, 0.6513, 0.6726], ["O", 0.2509, 0.2606, 0.9156], ["O", 0.1686, 0.1664, 0.6967], ["Ca", 0.454, 0.7998, 0.7076], ["O", 0.2218, 0.7847, 0.4173], ["Ca", 0.5499, 0.2641, 0.63], ["Ca", 0.5101, 0.3509, 0.7519], ["Ca", 0.4489, 0.8377, 0.5442], ["O", 0.6982, 0.5914, 0.4753], ["O", 0.122, 0.1372, 0.9805], ["Ca", 0.7012, 0.5813, 0.7363], ["Ca", 0.2222, 0.2873, 0.7944], ["O", 0.5545, 0.1942, 0.7881], ["Ca", 0.2745, 0.9618, 0.4114], ["Ca", 0.2837, 0.4152, 0.5082], ["Ca", 0.7101, 0.0933, 0.7691], ["O", 0.9602, 0.1835, 0.4641], ["Ca", 0.0174, 0.7592, 0.4175], ["O", 0.4671, 0.1707, 0.4587], ["O", 0.2924, 0.4285, 0.5659], ["Ca", 0.1766, 0.3456, 0.717], ["Ca", 0.5217, 0.3386, 0.4414], ["Ca", 0.3958, 0.1015, 0.7677], ["O", 0.5927, 0.0665, 0.6323], ["O", 0.3267, 0.4147, 0.6879], ["Ca", 0.3221, 0.2301, 0.5741], ["Ca", 0.4108, 0.7398, 0.9215], ["O", 0.803, 0.9209, 0.6671], ["Ca", 0.7297, 0.4928, 0.6196], ["Ca", 0.5013, 0.4551, 0.5656], ["Ca", 0.5034, 0.6908, 0.6257], ["O", 0.8727, 0.693, 0.7288], ["O", 0.3365, 0.2726, 0.7502], ["O", 0.4803, 0.0884, 0.8777], ["O", 0.711, 0.5323, 0.681], ["O", 0.024, 0.9327, 0.7111], ["O", 0.2107, 0.9459, 0.649], ["O", 0.2218, 0.9985, 0.4653], ["Ca", 0.6858, 0.6845, 0.5569], ["O", 0.5808, 0.789, 0.9034], ["Ca", 0.5274, 0.4711, 0.9394], ["O", 0.264, 0.2237, 0.5134], ["Ca", 0.7477, 0.2678, 0.9501], ["O", 0.233, 0.0973, 0.8028], ["Ca", 0.5824, 0.064, 0.5734], ["O", 0.6661, 0.9389, 0.7409], ["O", 0.1907, 0.0902, 0.5788], ["Ca", 0.2024, 0.9072, 0.5914], ["O", 0.3797, 0.5631, 0.9183], ["Ca", 0.4865, 0.6211, 0.4884], ["Ca", 0.1734, 0.158, 0.6381], ["O", 0.5151, 0.3428, 0.8964], ["O", 0.8134, 0.7483, 0.4161], ["Ca", 0.4455, 0.1954, 0.9246], ["O", 0.9378, 0.4672, 0.408], ["O", 0.1286, 0.3541, 0.6323], ["O", 0.5235, 0.2526, 0.5714], ["O", 0.1121, 0.5443, 0.7132], ["Ca", 0.9677, 0.5179, 0.7485], ["Ca", 0.5163, 0.2476, 0.8445], ["O", 0.4614, 0.9572, 0.412], ["O", 0.6395, 0.59, 0.3852], ["O", 0.0153, 0.7631, 0.4735], ["O", 0.4296, 0.3412, 0.9734], ["Ca", 0.7859, 0.953, 0.5333], ["Ca", 0.6862, 0.4349, 0.5061], ["Ca", 0.7743, 0.94, 0.4157], ["Ca", 0.0309, 0.3341, 0.4393], ["Ca", 0.2184, 0.9736, 0.7056], ["Ca", 0.0307, 0.8216, 0.5328], ["O", 0.5942, 0.176, 0.9724], ["O", 0.0964, 0.0914, 0.8698], ["O", 0.7175, 0.4458, 0.9548], ["O", 0.6873, 0.9539, 0.9489], ["Ca", 0.0723, 0.5336, 0.6549], ["O", 0.4402, 0.4753, 0.4092], ["Ca", 0.5133, 0.9938, 0.9768], ["O", 0.3354, 0.3029, 0.8399], ["Ca", 0.8059, 0.7525, 0.4772], ["Ca", 0.784, 0.1057, 0.6358], ["O", 0.9649, 0.9516, 0.4098]]}, "definitions": "The barrier for holes is the channel's valence edge less the insulator's, and that for electrons is the insulator's conduction edge less the channel's. By our own rule, the glass's valence edge passes over one filled level for every 20 anions, which in oxides usually puts it 0.2 to 0.7 eV under the highest, and with nitrogen can put it further. Its conduction edge passes over up to as many empty levels that are spread over fewer than ten atoms.", "run_times": ["r²SCAN and HSE06 on the channel's crystal in our DFT code (8 atoms): 322 s on 16 vCPUs (Intel Xeon).", "melt, quench and vibrations of the glass with PET-MAD, 6 runs (112 atoms): 1,870 to 2,284 s each on 4 vCPUs (AMD EPYC).", "r²SCAN relaxation of the glass in our DFT code, 6 runs (112 atoms): 133 to 741 s each on 16 vCPUs (AMD EPYC).", "levels of the glass in our DFT code, once with HSE06 and twice with dielectric-dependent PBE0, 6 runs (112 atoms): 326 to 710 s each on 16 vCPUs (AMD EPYC, Intel Xeon).", "melt and quench of the insulator on the channel with PET-MAD, 10 runs (254 atoms): 543 to 1,262 s each on 16 vCPUs (AMD EPYC, Intel Xeon).", "r²SCAN relaxation of the stack in our DFT code, 10 runs (254 atoms): 312 to 1,123 s each on 16 vCPUs (AMD EPYC, Intel Xeon)."]}